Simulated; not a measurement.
{"property": "core-level binding energies and their shifts (XPS)", "surface": "bare amorphous InGaZnO₄", "species": "CF2 (difluorocarbene), after a reaction on the surface. It is split into CF (bonded to the surface's Ga and O) and F (bonded to the surface's Ga and Zn). Within the adsorbate 1 C–F bond opened. Within the slab 1 Ga–O bond opened.", "structure_from": "r²SCAN+rVV10 in our DFT code relaxed it, after a search with a learned potential. That search was for the whole adsorbate and met this product on the way, so other products may lie lower, and the barrier to it wasn't calculated. In that functional it lies at -3.87 eV from the clean slab and the free adsorbate.", "slab": "The slab was cut from a glass that the learned potential PET-MAD-S 1.6 quenched from the melt, and that r²SCAN+rVV10 relaxed to zero stress. Its lower part is held, and carries three split water molecules. That potential placed the water, and annealed the slab, and r²SCAN+rVV10 then chose among several forms. Here its cell has 51 O, 12 Zn, 12 In, 12 Ga, 6 H, C and 2 F in all, on 1.16 nm², which makes 0.86 of the added species per nm². This is one patch of 1.2 nm² of one glass, whose sites differ from each other and from other patches'.", "definition": "A binding energy is the energy that takes one electron out of that atom's core shell, with the other electrons relaxed and the nuclei held, as in the main line of an X-ray photoelectron spectrum (XPS). It counts from the clean face's vacuum level, with the substrate's own lines held where they are on the clean face, as spectra are aligned in practice. A measured spectrum counts from the sample's Fermi level, and so lies several eV lower, so it's the distances between the lines here, the substrate's included, that compare with one. A shift is this line less the other, so that a positive one is a higher binding energy. Its initial-state part is the change in the depth of the shell's Kohn–Sham level without a hole, and its final-state part is the rest, which is negative where the hole is better screened. Satellites, multiplets and vibrations are left out.", "method": "Plane-wave PAW DFT in VASP 6.6.1, in r²SCAN, HSE06 and PBEsol, all on that one structure, with a cutoff of 450 eV, real-space projectors, Gaussian smearing of 0.05 eV, the Γ point, and the Coulomb kernel cut off across the vacuum. The PAW files are O, Zn, In_d, Ga_d, H, C and F. Each energy is the difference of two self-consistent total energies, with and without the hole (ΔSCF). The hole is spherical and has no spin, and the rest of the core is frozen. The runs have no spin. The electron leaves the slab. Our own classical correction turns the thin slab, with a hole in every cell, into a thick solid with one hole. It treats the hole as a charge in a layered dielectric (after Komsa and Pasquarello, Phys. Rev. Lett. 110, 095505, 2013), whose permittivity is the slab's own answer to a field in r²SCAN. With a hole the bands' fillings are held, with few or no empty bands, so VASP's warnings of too few bands and of their order are expected. The energy is minimised until a step gains under 3 meV, or for at most 16 steps (twice, if those still gain over 30), in PBEsol from the ground state's orbitals, and then in each other functional from the last one's. That aims at the state which grows out of the ground state, though where the hole pulls an empty level down, electrons can drift into it. Charges are Bader's, from critic2, and count the hole's own. They're only a rough guide to a shift, since a hole makes its atom's basin swell, and the border between two atoms of one element moves easily. So a species' gain of Bader electrons overstates what the hole draws from the slab, most of all where its atom is bonded to the surface. A bond here is a distance within about 0.4 Å of the sum of two covalent radii.", "scale": "The calculation gives only differences, so each functional is made to match one measured line of each element, which no shift depends on: F 1s at 694.31 eV in HF gas (as given by Beach, 1985); C 1s at 290.84 eV in CH4 gas (as given by Wang and Chong, 2025); Zn 2p3/2 at 1021.8 eV from the Fermi level in zinc (as given by the X-Ray Data Booklet), with HSE06 made to match r²SCAN on ZnMe2 gas instead; O 1s at 539.9 eV in H2O gas (as given by Ozaki et al., 2016); Ga 2p3/2 at 1116.4 eV from the Fermi level in gallium (as given by the X-Ray Data Booklet), with HSE06 made to match r²SCAN on GaMe3 gas instead; In 3d5/2 at 443.9 eV from the Fermi level in indium (as given by the X-Ray Data Booklet), with HSE06 made to match r²SCAN on InMe3 gas instead. ", "known_errors": "Our lab check was on OH, water and small molecules on oxides, half of them on TiO₂. r²SCAN missed 14 measured shifts between two lines of one element in one sample by 0.30 eV on average, or 11% of their mean size (HSE06 by 0.31 eV and PBEsol by 0.29 eV), and by 1.1 at most, and had the right sign in 14 of the 14 of 0.2 eV or more. It missed 4 distances between lines of unlike elements by 0.34 eV on average, or 0.16% (HSE06 by 0.26 eV and PBEsol by 0.53 eV), and by 0.5 at most. That met our own marks. It had no case like this one, with such a species on this sort of substrate, so these values' errors may be larger. The scale of Zn, Ga and In is set in a metallic crystal, and carries over to other materials less well. On such scales r²SCAN's binding energies of gases were off from measurements by -0.1 to +0.1 eV for Sn, -1.2 to -0.3 eV for Ti, -1.1 to -0.3 eV for Cr, +0.3 to +0.4 eV for Fe and +0.2 to +0.9 eV for Co (at most 0.3%), and no other element was tested. A distance between such a line and another element's has that error too, and shifts between like compounds should be surer. On the molecules by which we chose the PAW files, r²SCAN's shifts differed on average from those of all-electron PySCF, whose whole core relaxes, by 0.03 eV for F (3%; 8 molecules; 0.01 eV in the final-state part alone), 0.05 eV for C (1%; 10 molecules; 0.03 eV in the final-state part alone), 0.14 eV for Zn (6%; 3 molecules; 0.29 eV in the final-state part alone), 0.03 eV for O (2%; 8 molecules; 0.05 eV in the final-state part alone), 0.04 eV for Ga (2%; 4 molecules; 0.29 eV in the final-state part alone) and 0.04 eV for In (2%; 3 molecules; 0.08 eV in the final-state part alone). In tests on a few insulators and semiconductors, a line moved by 0.03 eV on average and 0.16 at most with the holes twice as far apart, at the same coverage (21 holes, in PBEsol); by 0.03 eV on average and 0.10 at most with a thicker slab (9 holes, in PBEsol); by 0.01 eV on average and 0.08 at most with a finer k-mesh (15 holes, in PBEsol); by 0.03 eV on average and 0.13 at most with a cutoff of 600 eV and exact projectors (9 holes, in r²SCAN). Between our thin slabs of one compound, the distance of the substrate's own lines from each other varies by up to about 0.4 eV (0.7 in SrTiO₃). No shift of a surface species from a free molecule was checked against measurements, and such a one also has the error of the face's vacuum level. The lines are for this coverage, and include the field of the species in the other cells. In three PBEsol tests outside metals, a quarter of the coverage moved a line by 0.14 to 0.37 eV, or 14 to 27% of the species' change to the vacuum level. A line also depends on its structure: bonds 0.02 Å shorter moved one molecule's Hf 4f by 0.22 eV.", "substrate": {"about": "Its own lines are of a hole on one atom near the clean slab's middle, which is only 5 Å under its outermost atoms, moved by their initial-state shifts to the mean of that element's atoms there.", "binding_energy_eV": {"In 3d5/2": {"r²SCAN": 450.38, "HSE06": 450.5, "PBEsol": 450.19}, "Ga 2p3/2": {"r²SCAN": 1123.01, "HSE06": 1123.15, "PBEsol": 1122.76}, "Zn 2p3/2": {"r²SCAN": 1027.16, "HSE06": 1027.3, "PBEsol": 1027.0}, "O 1s": {"r²SCAN": 536.04, "HSE06": 536.05, "PBEsol": 536.09}}, "standard_deviation_of_those_atoms'_levels_in_r²SCAN_eV": {"In": 0.25, "Ga": 0.2, "Zn": 0.23, "O": 0.27}, "electronic_permittivity_in_the_slab's_middle_in_r²SCAN": 4.1, "change_of_the_vacuum_level_from_the_clean_face's_in_r²SCAN_eV": -0.29}, "lines": [{"line": "F 1s", "atom": "F1", "which_is": "F, bonded to Zn and Ga of the surface", "atoms_like_it_with_itself": 1, "bond_lengths_ang": {"surface Zn": [1.98], "surface Ga": [2.07]}, "height_over_the_clean_face's_outermost_heavy_atom_ang": -0.5, "binding_energy_eV": {"r²SCAN": 690.2, "HSE06": 690.15, "PBEsol": 690.14}, "shifts": [{"from": "free CF2's F bonded to C", "eV": {"r²SCAN": -5.29, "HSE06": -5.31, "PBEsol": -5.38}, "initial-state_part_in_r²SCAN_eV": -2.77, "final-state_part_in_r²SCAN_eV": -2.52}], "in_r²SCAN": {"bader_charge_without_and_with_the_hole_e": [-0.78, -0.03], "species'_gain_of_bader_electrons_with_the_hole": 0.22, "correction_for_the_hole's_images_already_included_eV": 2.67}}, {"line": "C 1s", "atom": "C2", "which_is": "C in CF, bonded to F, and to O and Ga of the surface", "atoms_like_it_with_itself": 1, "bond_lengths_ang": {"F": [1.32], "surface O": [1.22], "surface Ga": [2.04]}, "height_over_the_clean_face's_outermost_heavy_atom_ang": 0.0, "doubt": "Its energy was slow to settle, probably as electrons drifted into a level that the hole pulls down. So every functional's value may include some or all of that transfer, and a measured line may be split, or lie higher. ", "binding_energy_eV": {"r²SCAN": 295.04, "HSE06": 295.78, "PBEsol": 294.86}, "shifts": [{"from": "free CF2's C bonded to 2 F", "eV": {"r²SCAN": -3.16, "HSE06": -2.78, "PBEsol": -3.26}, "initial-state_part_in_r²SCAN_eV": 0.7, "final-state_part_in_r²SCAN_eV": -3.86}], "in_r²SCAN": {"bader_charge_without_and_with_the_hole_e": [1.35, 0.56], "species'_gain_of_bader_electrons_with_the_hole": 1.38, "correction_for_the_hole's_images_already_included_eV": 2.53}}, {"line": "F 1s", "atom": "F3", "which_is": "F in CF, bonded to C", "atoms_like_it_with_itself": 1, "bond_lengths_ang": {"C": [1.32]}, "height_over_the_clean_face's_outermost_heavy_atom_ang": 1.1, "doubt": "Its energy was slow to settle, probably as electrons drifted into a level that the hole pulls down. So every functional's value may include some or all of that transfer, and a measured line may be split, or lie higher. ", "binding_energy_eV": {"r²SCAN": 694.05, "HSE06": 694.16, "PBEsol": 694.01}, "shifts": [{"from": "free CF2's F bonded to C", "eV": {"r²SCAN": -1.44, "HSE06": -1.31, "PBEsol": -1.52}, "initial-state_part_in_r²SCAN_eV": 0.43, "final-state_part_in_r²SCAN_eV": -1.87}], "in_r²SCAN": {"bader_charge_without_and_with_the_hole_e": [-0.65, 0.06], "species'_gain_of_bader_electrons_with_the_hole": 0.43, "correction_for_the_hole's_images_already_included_eV": 2.9}}, {"line": "Zn 2p3/2", "atom": "Zn4", "which_is": "surface Zn bonded to 3 O, and to F of the species", "atoms_like_it_with_itself": 1, "bond_lengths_ang": {"O": [1.89, 1.97, 2.03], "species F": [1.98]}, "height_over_the_clean_face's_outermost_heavy_atom_ang": -1.7, "binding_energy_eV": {"r²SCAN": 1027.61, "HSE06": 1027.77, "PBEsol": 1027.45}, "shifts": [{"from": "the substrate's own line", "eV": {"r²SCAN": 0.46, "HSE06": 0.47, "PBEsol": 0.46}, "initial-state_part_in_r²SCAN_eV": 0.08, "final-state_part_in_r²SCAN_eV": 0.38}], "in_r²SCAN": {"bader_charge_without_and_with_the_hole_e": [1.34, 1.94], "correction_for_the_hole's_images_already_included_eV": 2.51}}, {"line": "O 1s", "atom": "O5", "which_is": "surface O bonded to Ga, and to C of the species", "atoms_like_it_with_itself": 1, "bond_lengths_ang": {"Ga": [2.03], "species C": [1.22]}, "height_over_the_clean_face's_outermost_heavy_atom_ang": -0.3, "doubt": "Its energy was slow to settle, probably as electrons drifted into a level that the hole pulls down. So every functional's value may include some or all of that transfer, and a measured line may be split, or lie higher. ", "binding_energy_eV": {"r²SCAN": 539.73, "HSE06": 539.92, "PBEsol": 539.72}, "shifts": [{"from": "the substrate's own line", "eV": {"r²SCAN": 3.69, "HSE06": 3.88, "PBEsol": 3.63}, "initial-state_part_in_r²SCAN_eV": 2.55, "final-state_part_in_r²SCAN_eV": 1.14}], "in_r²SCAN": {"bader_charge_without_and_with_the_hole_e": [-1.18, -0.71], "correction_for_the_hole's_images_already_included_eV": 2.72}}, {"line": "Ga 2p3/2", "atom": "Ga6", "which_is": "surface Ga bonded to 3 O, and to C of the species", "atoms_like_it_with_itself": 1, "bond_lengths_ang": {"O": [1.81, 1.86, 1.87], "species C": [2.04]}, "height_over_the_clean_face's_outermost_heavy_atom_ang": -1.2, "binding_energy_eV": {"r²SCAN": 1124.06, "HSE06": 1124.22, "PBEsol": 1123.8}, "shifts": [{"from": "the substrate's own line", "eV": {"r²SCAN": 1.05, "HSE06": 1.07, "PBEsol": 1.04}, "initial-state_part_in_r²SCAN_eV": 0.8, "final-state_part_in_r²SCAN_eV": 0.25}], "in_r²SCAN": {"bader_charge_without_and_with_the_hole_e": [1.79, 2.14], "correction_for_the_hole's_images_already_included_eV": 2.61}}, {"line": "Ga 2p3/2", "atom": "Ga7", "which_is": "surface Ga bonded to 4 O, and to F of the species", "atoms_like_it_with_itself": 1, "bond_lengths_ang": {"O": [1.79, 1.88, 1.89, 2.03], "species F": [2.07]}, "height_over_the_clean_face's_outermost_heavy_atom_ang": -1.9, "binding_energy_eV": {"r²SCAN": 1123.76, "HSE06": 1123.93, "PBEsol": 1123.48}, "shifts": [{"from": "the substrate's own line", "eV": {"r²SCAN": 0.75, "HSE06": 0.78, "PBEsol": 0.73}, "initial-state_part_in_r²SCAN_eV": 0.32, "final-state_part_in_r²SCAN_eV": 0.43}], "in_r²SCAN": {"bader_charge_without_and_with_the_hole_e": [1.93, 2.31], "correction_for_the_hole's_images_already_included_eV": 2.52}}], "agreement_of_the_functionals": {"shifts_whose_sign_they_agree_on": 7, "shifts_whose_sign_they_disagree_on": 0, "their_mean_span": "0.16 eV, or 7% of the shifts' mean size"}, "clean_face's_top_atoms'_binding_energies_in_r²SCAN_eV": ["Ga bonded to 4 O, 2.5 Å deep: 1122.68", "Ga bonded to 4 O, 1.2 Å deep: 1123.17", "Zn bonded to 3 O, 3.0 Å deep: 1027.48", "Zn bonded to 3 O, 1.9 Å deep: 1028.13", "O bonded to Ga and In, 0.0 Å deep: 535.19", "O bonded to 2 Ga and Zn, 3.1 Å deep: 536.43", "O bonded to Zn and 2 Ga, 0.9 Å deep: 537.14", "O bonded to Ga, Zn and In, 2.0 Å deep: 536.06", "O bonded to Ga, Zn and In, 2.1 Å deep: 536.50", "O bonded to 3 Ga, 2.8 Å deep: 535.98", "O bonded to 3 Ga, 1.5 Å deep: 537.15", "O bonded to 2 Ga, 0.4 Å deep: 535.70"], "structure": {"about": "In Å, with z along the outward normal. The atoms with lines are numbered, and the rest of the species and the slab's nearest atoms follow.", "cell_ang": [[10.829, 0.0, 0.0], [0.318, 10.751, 0.0], [0.0, 0.0, 23.0]], "atoms": ["F1 0.00 0.00 0.00", "C2 -1.53 -2.26 0.52", "F3 -1.86 -2.97 1.58", "Zn4 0.72 1.43 -1.17", "O5 -2.27 -1.33 0.24", "Ga6 0.04 -2.72 -0.70", "Ga7 -1.53 -0.31 -1.36", "O -1.15 1.38 -1.81", "O -0.42 -1.63 -2.08", "O 1.86 -2.59 -0.35", "O 0.33 -4.53 -1.02", "O 1.13 3.25 -1.45", "O -2.82 -0.91 -2.61", "O 2.09 0.19 -2.01", "Ga 2.22 -4.40 -0.67", "Ga -1.53 -1.85 -3.70", "Ga 1.60 -0.09 -3.78", "In 2.37 3.38 -3.20", "Zn 3.01 -1.33 -1.04", "O 1.69 1.68 -4.33", "Ga -0.30 -6.07 -1.80", "Zn -4.71 -0.88 -2.50", "Zn 4.10 1.00 -1.85", "O -1.46 -3.70 -3.68", "In -1.92 2.63 -3.25"]}, "run_times": ["the ground state of a slab in VASP, in PBEsol and then r²SCAN and then HSE06, with its answer to a field (96 atoms): 1,117 s on 16 vCPUs (AMD EPYC).", "a core hole of a slab in VASP, in PBEsol and then r²SCAN and then HSE06, 7 runs (96 atoms): 779 to 2,331 s each on 16 vCPUs (AMD EPYC, Intel Xeon)."]}